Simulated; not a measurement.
{"property": "segregation of a dopant, solute or vacancy to a planar fault", "host": "Cu", "host_structure": "fcc", "fault": "extrinsic stacking fault on (1 1 1)", "guest": "Zr on a site of Cu", "series": ["Guests on sites of Cu at the extrinsic stacking fault on (1 1 1) in fcc Cu"], "definition": "A segregation energy is that of the cell with the guest at a site, less that with it at the reference, 12.4 Å from the fault's middle. A negative one means that the fault binds the guest.", "method": "r²SCAN, with plane waves and PAW, in a fixed periodic cell of 156 sites, in which the faults lie 27 Å apart and the guest 8.8 Å from its images. The learned potential PET-MAD, which knows no charge, relaxed 15 starts, with the guest or its neighbours pushed off each site. r²SCAN relaxed every atom, from each ideal site, keeping each start's symmetry. The plane waves faded out smoothly about a cutoff of 450 eV, with Gaussian smearing of 0.2 eV, and energies are taken to zero width. It was relaxed on 4×4×1 k-points, and its energy is on 7×7×2. The DFT code's search for lower electronic states ran on each final structure, on the coarser mesh, and included magnetic ones. PBEsol and RPBE repeated the main sites as single points on r²SCAN's structures, at 360 and 360 eV. The structures were scaled by 0.997 for PBEsol and 1.027 for RPBE, which brings the pure host to that functional's own volume. There is no spin–orbit coupling, and no vibration or temperature. Neighbours are listed out to 3.08 Å, or to 1.22 times the nearest one's distance if that is more.", "known_errors": "No segregation energy has been checked directly. The changes that they imply in an intrinsic fault's energy missed their check against four measured alloys of Cu and Ag, with 5 to 10% of solute: all fell, as measured, but the median error was 75% (8 mJ/m²), and the three of Cu fell too far. Wider or longer cells, or denser k-meshes, moved the energies of ten substitutional solutes in nonmagnetic elemental metals by 0.005 eV (5%) on average, and at most by 0.02. Larger cells weren't tried in compounds. A search with three times the starts and no symmetry changed one of 13 cases drawn at random, none of them an interstitial, by over 0.01 eV. That was Ni in TiN, by 0.06, which can leave its site in several directions. A metal's expansion is an estimate, corrected by the finer mesh's stress and a guessed stiffness, and can differ by 0.05 Å from its relaxed structure's.", "segregation_energy_on_the_site_nearest_the_fault's_middle_eV": {"r2SCAN": -0.06, "PBEsol": -0.056, "RPBE": -0.047}, "agreement": "The methods agree on the sign. They span 0.013, or 24% of their mean size.", "sites": [{"height_ang": 0.0, "segregation_energy_eV": {"r2SCAN": -0.06, "PBEsol": -0.056, "RPBE": -0.047}, "r2SCAN": {"without_the_guest": {"stacking": "cubic", "neighbours_ang": "12 Cu at 2.529", "bader_charge_e": 0.0}, "neighbours_ang": "6 Cu at 2.617, 6 Cu at 2.644", "move_off_the_site_ang": 0.0, "bader_charge_e": 1.51, "segregation_on_the_coarser_mesh_eV": -0.034}}, {"height_ang": -2.07, "segregation_energy_eV": {"r2SCAN": -0.009, "PBEsol": -0.009, "RPBE": -0.006}, "r2SCAN": {"without_the_guest": {"stacking": "hexagonal", "neighbours_ang": "12 Cu at 2.530", "bader_charge_e": 0.0}, "neighbours_ang": "6 Cu at 2.619, 6 Cu at 2.651", "move_off_the_site_ang": 0.0, "bader_charge_e": 1.52, "segregation_on_the_coarser_mesh_eV": 0.035}}, {"height_ang": -4.14, "segregation_energy_eV": {"r2SCAN": -0.039}, "r2SCAN": {"without_the_guest": {"stacking": "cubic", "neighbours_ang": "9 Cu at 2.528, 3 Cu at 2.532", "bader_charge_e": 0.0}, "neighbours_ang": "6 Cu at 2.617, 3 Cu at 2.639, 3 Cu at 2.649", "move_off_the_site_ang": 0.01, "bader_charge_e": 1.51, "segregation_on_the_coarser_mesh_eV": -0.023}}, {"height_ang": -10.33, "segregation_energy_eV": {"r2SCAN": -0.002}, "r2SCAN": {"without_the_guest": {"stacking": "cubic", "neighbours_ang": "12 Cu at 2.528", "bader_charge_e": 0.0}, "neighbours_ang": "6 Cu at 2.617, 6 Cu at 2.643", "move_off_the_site_ang": 0.0, "bader_charge_e": 1.51, "segregation_on_the_coarser_mesh_eV": -0.003}}, {"height_ang": -12.39, "role": "the reference", "stands_at_eV": 0.0, "r2SCAN": {"without_the_guest": {"stacking": "cubic", "neighbours_ang": "12 Cu at 2.528", "bader_charge_e": 0.0}, "neighbours_ang": "6 Cu at 2.617, 6 Cu at 2.644", "move_off_the_site_ang": 0.0, "bader_charge_e": 1.51}}], "change_in_the_fault's_energy_for_each_percent_of_those_sites_mJ_per_m2": {"about": "It's an estimate for dilute guests spread at random, with no segregation. One part sums the energies on the 5 atomic planes of Cu nearest the fault, and is uncertain by about 0.7, from the reference alone. The other is from the fault's own stress, as each per cent changes the lattice by +0.348%, taken as alike along all axes.", "r2SCAN": -3.4, "its_parts": {"from_the_sites": -4.5, "from_the_lattice": 1.1}}, "relaxation_volume_at_the_reference_from_the_cell's_pressure_r2SCAN_ang3": 11.9, "clean_fault_r2SCAN": {"energy_mJ_per_m2": 52.7, "expansion_along_the_normal_ang": 0.01, "volume_for_each_site_ang3": 11.43}, "perfect_crystal_r2SCAN": {"space_group": "Fm-3m (225)", "unstrained_cell_to_which_the_indices_refer": {"a_ang": 3.576, "b_ang": 3.576, "c_ang": 3.576, "alpha": 90.0, "beta": 90.0, "gamma": 90.0}, "bulk_modulus_at_fixed_shape_and_sites_GPa": 162}, "structures_r2SCAN": {"about": "The atoms are those nearest the guest, in Å from it, with z along the fault's normal.", "cell_ang": [[7.585, -4.379, 0.0], [0.0, 8.759, 0.0], [0.0, 0.0, 26.848]], "at_a_height_of_0.0_ang": ["Zr 0.000 0.000 0.000", "Cu 1.309 2.266 0.000", "Cu 2.617 0.000 0.000", "Cu -1.309 -2.266 0.000", "Cu 1.309 -2.266 0.000", "Cu -2.617 0.000 0.000", "Cu -1.309 2.266 0.000", "Cu -1.319 -0.761 -2.162", "Cu 0.000 1.523 -2.162", "Cu -1.319 0.761 2.162", "Cu 1.319 -0.761 -2.162", "Cu 0.000 -1.523 2.162", "Cu 1.319 0.761 2.162", "Cu -2.506 -1.447 2.079", "Cu 2.506 1.447 -2.079", "Cu 2.506 -1.447 2.079", "Cu 0.000 -2.894 -2.079", "Cu 0.000 2.894 2.079", "Cu -2.506 1.447 -2.079", "Cu 0.000 0.000 -4.167", "Cu 0.000 0.000 4.167", "Cu 3.793 2.190 0.000", "Cu 0.000 4.379 0.000", "Cu 3.793 -2.190 0.000", "Cu -1.264 3.672 -2.087", "Cu -2.548 2.931 2.087", "Cu 2.548 -2.931 -2.087", "Cu 1.264 -3.672 2.087"], "at_the_reference": ["Zr 0.000 0.000 0.000", "Cu 1.308 2.266 0.000", "Cu 2.617 0.000 0.000", "Cu -1.308 -2.266 0.000", "Cu 1.308 -2.266 0.000", "Cu -2.617 0.000 0.000", "Cu -1.308 2.266 0.000", "Cu 1.313 0.758 -2.165", "Cu -1.314 -0.758 2.165", "Cu 1.314 -0.758 2.165", "Cu 0.000 -1.517 -2.165", "Cu 0.000 1.517 2.165", "Cu -1.313 0.758 -2.165", "Cu 2.507 1.447 2.070", "Cu 0.000 -2.894 2.070", "Cu -2.507 1.447 2.070", "Cu -2.507 -1.447 -2.070", "Cu 2.507 -1.447 -2.070", "Cu 0.000 2.894 -2.070", "Cu 3.792 2.190 0.000", "Cu 0.000 -4.379 0.000", "Cu -3.792 2.190 0.000", "Cu 2.551 -2.929 2.086", "Cu 1.261 -3.674 -2.087", "Cu -1.261 3.674 2.086", "Cu -2.551 2.929 -2.087", "Cu 1.265 0.730 4.176", "Cu 0.000 -1.460 4.176", "Cu -1.265 0.730 4.176", "Cu -1.265 -0.730 -4.177"]}, "run_times": ["r²SCAN relaxation of the perfect crystal, in the DFT code (1 atoms): 12 s on 8 vCPUs (AMD EPYC).", "r²SCAN relaxation of a fault, with single points of it and of the perfect crystal, in the DFT code (13 atoms): 270 s on 16 vCPUs (AMD EPYC).", "a search of a guest's sites and forms on the learned potential PET-MAD (156 atoms): 98 s on 16 vCPUs (AMD EPYC).", "r²SCAN runs of the wide cell without a guest, in the DFT code, 2 runs (156 atoms): 165 to 492 s each on 16 vCPUs (AMD EPYC 9755, Intel Xeon).", "r²SCAN relaxation and single point of a guest at one site, in the DFT code, 5 runs (156 atoms): 2,413 to 3,407 s each on 16 vCPUs (AMD EPYC 9755, Intel Xeon).", "PBEsol search for the perfect crystal's volume, in the DFT code (1 atoms): 4 s on 8 vCPUs (AMD EPYC).", "PBEsol single points on r²SCAN's structures, in the DFT code, 3 runs (156 atoms): 575 to 701 s each on 16 vCPUs (Intel Xeon 6975P-C).", "RPBE search for the perfect crystal's volume, in the DFT code (1 atoms): 6 s on 8 vCPUs (AMD EPYC).", "RPBE single points on r²SCAN's structures, in the DFT code, 3 runs (156 atoms): 393 to 872 s each on 16 vCPUs (AMD EPYC 9755, Intel Xeon 6975P-C)."]}